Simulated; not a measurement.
{"formula": "SrCoWO6", "space_group": "C2", "property": "magnetic ground state among collinear orders", "method": {"name": "r²SCAN+U (U = 2.3 eV on Co and 3 eV on W)", "program": "dft", "known_error": "On oxides and halides with a U in our tests, it told rightly whether a magnet has a net moment or is an antiferromagnet in 158 of 184, missed measured ordered moments by 0.3 μB on average, and gave an order to 10 of 11 that really have none. Its competing phases and elements may have used any of our builds. Put on one zero, their energies agreed within 0.13 meV per atom in nine of ten, but about one magnetic run in fifty ended in another state."}, "notes": ["The moments are spins alone, and a site's is that within a sphere whose radius is about 0.4 of its atom's shortest bond.", "A label such as O3 counts that element's sites, in the structure's order.", "The values with spin–orbit coupling rest on a further run, with no atom moved and the spins started along c. All the others leave it out.", "The crystal's structure is within 0.1 Å of space group P312.", "In our tests on oxides, the gap in r²SCAN with a U missed measured ones by 0.5 eV on average, and was about as often too wide as too narrow.", "With a U, an order of the d orbitals can distort a crystal far more than it really does."], "caution": "Some of these results are doubtful; see the notes after them.", "structure": {"cell": {"a": 5.07, "b": 8.701, "c": 5.371, "beta": 90.54}, "sites": [["Sr", "2a", 0, 0, 0], ["Co", "2b", 0, 0.6697, 0.5], ["W", "2b", 0, 0.3324, 0.5], ["O", "4c", 0.114, 0.5036, 0.6977], ["O", "4c", 0.1871, 0.8057, 0.6977], ["O", "4c", 0.1957, 0.1925, 0.7009]], "relaxed_in": "r²SCAN+U (U = 2.3 eV on Co and 3 eV on W)", "starting_structure": "a calculated one from the Alexandria database"}, "values": {"magnetic_order": "antiferromagnetic", "kind_of_order_is_decided_in_this_method": true, "net_moment_μB_per_formula_unit": 0.0, "site_moments_μB": {"Co": [0.97, -0.97], "O3": [0.04, -0.04]}, "with_spin_orbit": {"sizes_of_spin_moments_μB": {"Co": 0.97}}, "without_it_on_the_same_k_points": {"sizes_of_spin_moments_μB": {"Co": 0.97}}, "list_of_orders": [{"order": "the ground state's order (spins opposed in all of the Co–Co pairs at 5.04 Å, none at 5.07 Å and all at 5.37 Å)", "energy_meV_per_magnetic_atom": -0.5}, {"order": "spins opposed in all of the Co–Co pairs at 5.04 Å, none at 5.07 Å and half at 5.37 Å", "energy_meV_per_magnetic_atom": -0.5}, {"order": "spins opposed in all of the Co–Co pairs at 5.04 Å, none at 5.07 Å and none at 5.37 Å", "energy_meV_per_magnetic_atom": -0.4}, {"order": "spins opposed in none of the Co–Co pairs at 5.04 Å, none at 5.07 Å and all at 5.37 Å", "energy_meV_per_magnetic_atom": -0.1}, {"order": "parallel spins", "energy_meV_per_magnetic_atom": 0}]}, "ground_state": {"method": "r²SCAN+U", "program": "dft", "energy_above_hull_meV_per_atom": 130}, "notes_on_the_results": {"notes": ["By their coarse meshes of k-points, the list's energies can be several meV off.", "The crystal's relaxation began in space group P312 with 9 atoms in the primitive cell, and didn't keep that symmetry.", "Spins are opposed in all of the Co–Co pairs at 5.04 Å and in none at 5.07 Å.", "This is the lowest state found from 14 collinear starts. The list's distances and energies, per Co, are from rougher runs with fewer k-points, on the structure relaxed from parallel spins. With the full k-points, and relaxed only where that promised a gain, this state lies 0.5 meV per Co below parallel spins. Relaxing this order promised next to no gain, so its structure is the one to which the parallel start relaxed. The list leaves out further states, from +1.3 up.", "The electrons with a U may settle in several states, and this is the lowest that a search found in this cell. The orbitals with a U have less symmetry than the starting structure, and the atoms were free to follow. A run that starts from free atoms' orbitals, with high parallel spins, ends instead in another insulating state with moments of 3.2 μB. That lies 134 meV per atom above the lowest state that a search of the orbitals finds, with both on a starting guess that a learned potential had relaxed and DFT hadn't."]}}